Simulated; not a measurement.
{"formula": "GdInO3", "space_group": "Pnma", "property": "infrared spectrum", "method": {"name": "r²SCAN, from the harmonic vibrations at Γ and the Born charges, with those charges from Berry phases, and with the electronic permittivity in HSE06", "program": "dft", "known_error": "In our tests of r²SCAN on 200 measured infrared and Raman lines of 41 crystals, half of the frequencies were within 1.6% and nine in ten within 7%, soft ones worst, but no intensity was compared with a measurement; none of those tests was on a magnet."}, "notes": ["By symmetry, the optical modes are 7Ag + 5B1g + 7B2g + 5B3g, seen in Raman spectra alone; 9B1u + 7B2u + 9B3u, seen in infrared spectra alone; and 8Au, seen in neither.", "Only a few kinds of bond are examined in naming a mode's motion, so it may also stretch others.", "The lines are at their harmonic, transverse frequencies. Stability away from Γ wasn't calculated. Intensities are areas, averaged over directions and for a mole of the formula as it's written. A relative one has the largest as 100, and is null where symmetry forbids the line. Brackets give the direction of the field that is absorbed. Only the main shares of the kinetic energy are given.", "The remaining notes are on the crystal's structure and ground state.", "The gap in r²SCAN is typically 20 to 30% too narrow, by our tests.", "r²SCAN can choose the wrong magnetic order, or give one to a crystal that really has none."], "caution": "Some of these results are doubtful; see the notes after them.", "values": {"infrared_active_lines": 25, "strongest_line_cm-1": 364, "its_intensity_km_per_mol": 617, "total_intensity_km_per_mol": 3888, "highest_polar_longitudinal_frequency_cm-1": 648, "lines": [{"frequency_cm-1": 51, "symmetry": "Au", "relative_intensity": null, "raman_active": false, "kinetic_energy": "Gd 45%, O 37%, In 19%"}, {"frequency_cm-1": 83, "symmetry": "B2u (∥ b)", "relative_intensity": 37, "raman_active": false, "kinetic_energy": "O 61%, In 26%", "motion": "stretches Gd–O"}, {"frequency_cm-1": 90, "symmetry": "B3g", "relative_intensity": null, "raman_active": true, "kinetic_energy": "Gd 84%, O 16%"}, {"frequency_cm-1": 91, "symmetry": "B3u (∥ a)", "relative_intensity": 4, "raman_active": false, "kinetic_energy": "Gd 65%, In 28%"}, {"frequency_cm-1": 94, "symmetry": "B1g", "relative_intensity": null, "raman_active": true, "kinetic_energy": "Gd 64%, O 36%"}, {"frequency_cm-1": 102, "symmetry": "Ag", "relative_intensity": null, "raman_active": true, "kinetic_energy": "Gd 97%"}, {"frequency_cm-1": 104, "symmetry": "B2g", "relative_intensity": null, "raman_active": true, "kinetic_energy": "Gd 97%"}, {"frequency_cm-1": 107, "symmetry": "B1u (∥ c)", "relative_intensity": 2, "raman_active": false, "kinetic_energy": "Gd 67%, In 28%"}, {"frequency_cm-1": 120, "symmetry": "Au", "relative_intensity": null, "raman_active": false, "kinetic_energy": "In 63%, Gd 31%"}, {"frequency_cm-1": 125, "symmetry": "Ag", "relative_intensity": null, "raman_active": true, "kinetic_energy": "Gd 79%, O 21%"}, {"frequency_cm-1": 125, "symmetry": "B2u (∥ b)", "relative_intensity": 6, "raman_active": false, "kinetic_energy": "In 71%, Gd 22%"}, {"frequency_cm-1": 136, "symmetry": "Au", "relative_intensity": null, "raman_active": false, "kinetic_energy": "In 70%, Gd 17%"}, {"frequency_cm-1": 141, "symmetry": "B1u (∥ c)", "relative_intensity": 28, "raman_active": false, "kinetic_energy": "Gd 42%, In 34%, O 24%"}, {"frequency_cm-1": 152, "symmetry": "B3u (∥ a)", "relative_intensity": 5, "raman_active": false, "kinetic_energy": "In 54%, Gd 41%"}, {"frequency_cm-1": 156, "symmetry": "B2g", "relative_intensity": null, "raman_active": true, "kinetic_energy": "Gd 98%"}, {"frequency_cm-1": 164, "symmetry": "Au", "relative_intensity": null, "raman_active": false, "kinetic_energy": "O 57%, In 39%", "motion": "stretches Gd–O"}, {"frequency_cm-1": 179, "symmetry": "B3u (∥ a)", "relative_intensity": 15, "raman_active": false, "kinetic_energy": "In 67%, O 25%"}, {"frequency_cm-1": 182, "symmetry": "B2u (∥ b)", "relative_intensity": 27, "raman_active": false, "kinetic_energy": "In 70%, O 26%"}, {"frequency_cm-1": 187, "symmetry": "B1u (∥ c)", "relative_intensity": 2, "raman_active": false, "kinetic_energy": "In 96%"}, {"frequency_cm-1": 196, "symmetry": "B1g", "relative_intensity": null, "raman_active": true, "kinetic_energy": "O 70%, Gd 30%", "motion": "stretches Gd–O"}, {"frequency_cm-1": 217, "symmetry": "B1u (∥ c)", "relative_intensity": 52, "raman_active": false, "kinetic_energy": "O 65%, In 31%", "motion": "stretches Gd–O"}, {"frequency_cm-1": 220, "symmetry": "Au", "relative_intensity": null, "raman_active": false, "kinetic_energy": "In 93%"}, {"frequency_cm-1": 231, "symmetry": "B2u (∥ b)", "relative_intensity": 3, "raman_active": false, "kinetic_energy": "In 81%"}, {"frequency_cm-1": 231, "symmetry": "Ag", "relative_intensity": null, "raman_active": true, "kinetic_energy": "O 79%, Gd 21%", "motion": "stretches Gd–O"}, {"frequency_cm-1": 237, "symmetry": "B3u (∥ a)", "relative_intensity": 14, "raman_active": false, "kinetic_energy": "In 49%, O 36%, Gd 15%"}, {"frequency_cm-1": 254, "symmetry": "B3g", "relative_intensity": null, "raman_active": true, "kinetic_energy": "O 84%, Gd 16%", "motion": "stretches Gd–O"}, {"frequency_cm-1": 259, "symmetry": "B1u (∥ c)", "relative_intensity": 12, "raman_active": false, "kinetic_energy": "In 58%, Gd 32%"}, {"frequency_cm-1": 262, "symmetry": "B3u (∥ a)", "relative_intensity": 58, "raman_active": false, "kinetic_energy": "O 45%, In 38%, Gd 17%", "motion": "stretches Gd–O"}, {"frequency_cm-1": 288, "symmetry": "B2g", "relative_intensity": null, "raman_active": true, "kinetic_energy": "O 97%", "motion": "stretches Gd–O"}, {"frequency_cm-1": 293, "symmetry": "B3u (∥ a)", "relative_intensity": 43, "raman_active": false, "kinetic_energy": "O 84%"}, {"frequency_cm-1": 297, "symmetry": "Ag", "relative_intensity": null, "raman_active": true, "kinetic_energy": "O 99%", "motion": "stretches Gd–O"}, {"frequency_cm-1": 325, "symmetry": "B2g", "relative_intensity": null, "raman_active": true, "kinetic_energy": "O 99%"}, {"frequency_cm-1": 338, "symmetry": "B1g", "relative_intensity": null, "raman_active": true, "kinetic_energy": "O 97%", "motion": "stretches Gd–O and In–O"}, {"frequency_cm-1": 342, "symmetry": "B1u (∥ c)", "relative_intensity": 10, "raman_active": false, "kinetic_energy": "O 94%"}, {"frequency_cm-1": 364, "symmetry": "B2u (∥ b)", "relative_intensity": 100, "raman_active": false, "kinetic_energy": "O 90%", "motion": "stretches Gd–O and In–O"}, {"frequency_cm-1": 376, "symmetry": "Au", "relative_intensity": null, "raman_active": false, "kinetic_energy": "O 92%", "motion": "stretches Gd–O and In–O"}, {"frequency_cm-1": 393, "symmetry": "B3g", "relative_intensity": null, "raman_active": true, "kinetic_energy": "O 100%", "motion": "stretches In–O"}, {"frequency_cm-1": 398, "symmetry": "B1u (∥ c)", "relative_intensity": 97, "raman_active": false, "kinetic_energy": "O 91%", "motion": "stretches Gd–O"}, {"frequency_cm-1": 408, "symmetry": "Ag", "relative_intensity": null, "raman_active": true, "kinetic_energy": "O 99%", "motion": "stretches In–O and Gd–O"}, {"frequency_cm-1": 411, "symmetry": "B3u (∥ a)", "relative_intensity": 38, "raman_active": false, "kinetic_energy": "O 95%", "motion": "stretches Gd–O"}, {"frequency_cm-1": 420, "symmetry": "B1g", "relative_intensity": null, "raman_active": true, "kinetic_energy": "O 100%", "motion": "stretches In–O"}, {"frequency_cm-1": 422, "symmetry": "Ag", "relative_intensity": null, "raman_active": true, "kinetic_energy": "O 99%", "motion": "stretches Gd–O and In–O"}, {"frequency_cm-1": 425, "symmetry": "B3g", "relative_intensity": null, "raman_active": true, "kinetic_energy": "O 100%", "motion": "stretches Gd–O"}, {"frequency_cm-1": 440, "symmetry": "B2g", "relative_intensity": null, "raman_active": true, "kinetic_energy": "O 99%", "motion": "stretches Gd–O"}, {"frequency_cm-1": 459, "symmetry": "Ag", "relative_intensity": null, "raman_active": true, "kinetic_energy": "O 100%", "motion": "stretches Gd–O and In–O"}, {"frequency_cm-1": 462, "symmetry": "Au", "relative_intensity": null, "raman_active": false, "kinetic_energy": "O 95%", "motion": "stretches In–O"}, {"frequency_cm-1": 488, "symmetry": "B2u (∥ b)", "relative_intensity": 11, "raman_active": false, "kinetic_energy": "O 97%", "motion": "stretches In–O"}, {"frequency_cm-1": 510, "symmetry": "B1u (∥ c)", "relative_intensity": 0, "raman_active": false, "kinetic_energy": "O 99%", "motion": "stretches Gd–O"}, {"frequency_cm-1": 512, "symmetry": "B3u (∥ a)", "relative_intensity": 22, "raman_active": false, "kinetic_energy": "O 93%", "motion": "stretches Gd–O"}, {"frequency_cm-1": 519, "symmetry": "B2u (∥ b)", "relative_intensity": 0, "raman_active": false, "kinetic_energy": "O 94%", "motion": "stretches In–O"}, {"frequency_cm-1": 521, "symmetry": "B2g", "relative_intensity": null, "raman_active": true, "kinetic_energy": "O 100%", "motion": "stretches Gd–O"}, {"frequency_cm-1": 532, "symmetry": "B3u (∥ a)", "relative_intensity": 29, "raman_active": false, "kinetic_energy": "O 95%", "motion": "stretches In–O"}, {"frequency_cm-1": 549, "symmetry": "Au", "relative_intensity": null, "raman_active": false, "kinetic_energy": "O 95%", "motion": "stretches In–O"}, {"frequency_cm-1": 555, "symmetry": "B1g", "relative_intensity": null, "raman_active": true, "kinetic_energy": "O 97%", "motion": "stretches In–O"}, {"frequency_cm-1": 572, "symmetry": "B1u (∥ c)", "relative_intensity": 15, "raman_active": false, "kinetic_energy": "O 96%", "motion": "stretches In–O"}, {"frequency_cm-1": 613, "symmetry": "B3g", "relative_intensity": null, "raman_active": true, "kinetic_energy": "O 100%", "motion": "stretches In–O"}, {"frequency_cm-1": 618, "symmetry": "B2g", "relative_intensity": null, "raman_active": true, "kinetic_energy": "O 100%", "motion": "stretches In–O"}]}, "structure": {"cell": {"a": 5.863, "b": 8.125, "c": 5.542}, "sites": [["Gd", "4c", 0.0637, 0.25, 0.4786], ["In", "4a", 0, 0, 0], ["O", "4c", 0.4379, 0.25, 0.6361], ["O", "8d", 0.1919, 0.5704, 0.6879]], "relaxed_in": "r²SCAN", "starting_structure": "a guess, made by putting other elements into a known structure and scaling its cell"}, "ground_state": {"method": "r²SCAN", "program": "dft", "energy_above_hull_meV_per_atom": 26, "magnetic_order": "antiferromagnetic", "kind_of_order_is_decided_in_this_method": false}, "notes_on_the_results": {"notes": ["The field's k-mesh was a little too coarse. So HSE06's response is corrected by half of the change that PBEsol shows from that mesh to a converged one, since HSE06's electronic permittivity changed by about that share in our tests. Uncorrected, the mean electronic permittivity is 4.12. In our tests HSE06's electronic permittivity was 5% below the measured one in MnO, and 7 to 25% below PBEsol+U's in four oxides.", "The second strongest line, at 398 cm⁻¹, is 97% as strong as the strongest, so a small error could make them change places.", "The Born charges, as means over directions and each element's atoms, are 3.93 for Gd, 3.36 for In and −2.43 for O. A line's dipole needn't follow from the mean Born charges, since their principal values run from −3.10 to −1.89 for O.", "The remaining notes are on the crystal's structure and ground state.", "The crystal lies 26 meV per atom above another structure of this formula, a measured one (COD 7237332) in space group P6_3cm.", "The magnetic order is undecided, since the lowest states are too close to rank with confidence."]}, "run_times": {"this_property": ["r²SCAN finite-difference Γ-point phonons with their ground state (20 atoms, 36 k-points, spin-polarised): 11 min on 16 vCPUs (AMD EPYC).", "r²SCAN single point with Berry-phase polarisation, 5 runs (20 atoms, 48 k-points, spin-polarised): 3.1 to 3.5 min each on 4 vCPUs (AMD EPYC), summing to 16 min.", "r²SCAN single point with Berry-phase polarisation, 13 runs (20 atoms, 48 k-points, spin-polarised): 72 s to 2.1 min each on 16 vCPUs, summing to 20 min.", "HSE06 single point (20 atoms, 12 k-points, spin-polarised): 36 s on 16 vCPUs (AMD EPYC).", "HSE06 DFPT permittivity and Born charges with their ground state (20 atoms, 12 k-points, spin-polarised): 19 min on 16 vCPUs (AMD EPYC).", "PBEsol single point, 2 runs (20 atoms, spin-polarised): 20 s (36 k-points) and 70 s (150 k-points) on 4 vCPUs (AMD EPYC).", "PBEsol single point with band energies, 2 runs (20 atoms, 150 k-points, spin-polarised): 25 s (bands at 4 k-points) and 37 s (bands at 72 k-points) on 16 vCPUs (AMD EPYC).", "PBEsol DFPT permittivity and Born charges with their ground state, 2 runs (20 atoms, spin-polarised): 60 s (12 k-points) and 4.5 min (72 k-points, 288-point k-mesh for the field's response in a reduced basis) on 16 vCPUs (AMD EPYC).", "Together these used 16 vCPU-hours."]}}